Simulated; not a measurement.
{"material": "amorphous SiO₂/largely crystalline HfO₂ with an oxide layer of 75% Zr and 25% Gd", "family": "dipole layers between amorphous silica and largely crystalline hafnia", "design": {"dopant": "Gd", "codopant": "Zr", "share": 75}, "added_cations_1e14_per_cm2": {"Gd": 1.81, "Zr": 5.44}, "method": "Learned potentials made this structure. NEP89 quenched the two films, and PET-MAD relaxed them, and then, with every mass set to 25 u, melted the middle of the stack at 5000 K, held it at 3200 K for 4.5 ps, cooled it to 1400 K in 9 ps and then to 100 K, and relaxed it. r²SCAN in VASP at 420 eV (PAW, Γ point, dipole correction) then relaxed it for up to 12 steps, towards 0.12 eV/Å. Atoms tagged 0 stayed where the potentials put them, and those tagged 2 moved as one body. A threshold shift is the vacuum step of a blank, which is the same stack with a layer of HfO₂, less this stack's. The learned potential is poor for open 4f shells, so it melted Y in place of Gd, and only the DFT relaxation tells the two apart. There Gd is trivalent, with its 4f electrons held in the core, so their levels are left out of the gap. Our DFT code has no PAW file of Eu, Gd or Yb with 4f in the core, so VASP calculated these cells. The undoped ones are our DFT code's.", "check_against_measurements": "This method missed its check: for six elements, differences between mean shifts were 0.32 V off, where 0.25 was allowed and predicting no change gives 0.44. That supports a large change's direction, and not its size. The other quantities are unchecked. Measured with Gd alone, in other stacks: about −0.35 V from a cap of unknown dose, though +0.11 V without the gate's silicon overlayer (Caraveo-Frescas et al., Applied Physics Letters, 2012). No measured shift was compared for Zr.", "limits": "There is no silicon channel, gate metal or fixed charge, and the layer was put at the interface by hand. The potentials have no explicit long-range electrostatics. PET-MAD's energies favour large dipoles more than r²SCAN's do, so it probably exaggerates differences between layers. The slab's free faces can set its gap. The melt's height is fixed by an assumed volume for each oxide, which the added thickness mostly repeats.", "note": "This is one small glass. Its step scatters from glass to glass by 0.6 to 1.2 V, depending on the layer, so only the mean of many is a prediction. A state's shares are of its weight inside VASP's PAW spheres, and another division would give other shares.", "zero_of_the_shifts": "The blank only adds HfO₂ to HfO₂, which should shift nothing, yet its vacuum step lies 0.26 ± 0.05 V from that of the stack with no layer, for an unknown cause. So the zero of these shifts is unsure by about that much, and those from the blank were mostly more negative than the measured ones. This layer's mean shift is negative from the blank and positive from the stack with no layer, so the calculation doesn't show which way it moves a threshold.", "threshold_shift_of_all_cells_V": {"mean": -0.094, "standard_error": 0.072, "cells": 128, "mean_from_the_stack_with_no_layer": 0.171}, "r2SCAN": {"vacuum_step_hafnia_less_silica_eV": -0.466, "slab_gap_eV": 3.888, "highest_filled_state_shares": {"O": 0.89, "Si": 0.0, "Hf": 0.1, "Zr": 0.01, "Gd": 0.0}, "lowest_empty_state_shares": {"O": 0.14, "Si": 0.01, "Hf": 0.27, "Zr": 0.58, "Gd": 0.01}, "threshold_shift_V": -1.375, "largest_force_left_eV_per_angstrom": 0.11, "dopants": {"Gd": {"effective_coordination_number": 5.39, "oxygen_bond_angstrom": 2.31, "share_of_its_oxygens_on_Si": 0.0, "share_of_its_oxygens_on_Hf": 1.0}, "Zr": {"effective_coordination_number": 4.86, "oxygen_bond_angstrom": 2.047, "share_of_its_oxygens_on_Si": 0.43, "share_of_its_oxygens_on_Hf": 0.57}}, "Si_O_Si_bridges": 42, "oxygens_on_one_Si": 12, "O_O_bonds": 0}, "structure_from_the_learned_potentials": {"cell_angstrom": [10.5, 10.5, 30.0], "elements": "O Si O Si O O Si Si O Si O Si O O O O Si O O O O Si Si O O O Si O O O O O Si O O O O Si O O O O Si O O Si Si Si O O O Si O O Si O O O O O O Si Si O O O O O Si Si Si Si O Hf O O Hf O O O Hf Hf O O O Hf O Hf O Hf O O Hf O O O O Hf O O O O O Hf Hf O O Hf Hf O O Hf Hf O Hf O O Hf O O O O O O O O Hf O Hf O Hf O O O O O O Hf O O O Hf Hf Hf O O Zr Zr O O O O Zr Zr O Zr O O Gd O O O O O O Zr Gd", "tags": "00111000011111000101011110011001010101110110101111110011011000000000001111222222211212111121222212111111212122222222212111122221112212121111211111111111111111111111111", "positions_angstrom": [[10.264, 2.8, 5.742], [2.263, 7.018, 7.287], [8.538, 5.692, 15.365], [5.483, 9.795, 13.085], [4.048, 8.912, 10.162], [3.798, 2.827, 8.532], [10.419, 5.594, 7.782], [8.931, 3.667, 6.251], [3.517, 6.931, 6.284], [8.531, 6.695, 14.078], [4.427, 1.117, 10.38], [3.616, 2.494, 10.083], [7.477, 6.186, 12.922], [4.1, 0.038, 13.386], [2.628, 7.058, 8.867], [5.298, 7.05, 8.107], [6.586, 6.3, 8.7], [7.979, 1.893, 12.616], [7.691, 7.498, 8.765], [8.967, 6.586, 10.856], [1.378, 5.684, 7.103], [8.907, 2.762, 11.646], [4.514, 7.522, 14.922], [9.085, 2.258, 10.121], [0.489, 0.23, 11.27], [4.754, 1.205, 6.59], [3.985, 2.627, 6.927], [5.961, 9.88, 11.503], [2.142, 4.571, 12.454], [5.816, 10.239, 8.561], [1.142, 0.468, 6.372], [3.066, 6.951, 14.408], [9.658, 3.0, 8.812], [8.014, 8.143, 14.529], [2.437, 2.69, 6.379], [10.055, 6.97, 13.56], [10.167, 6.987, 8.559], [7.739, 5.708, 11.412], [4.088, 3.832, 10.842], [6.64, 0.169, 13.972], [7.506, 3.908, 5.465], [1.591, 8.37, 10.86], [5.097, 10.153, 10.117], [3.308, 9.922, 7.682], [10.469, 2.692, 12.213], [5.055, 7.336, 6.52], [0.574, 9.485, 10.245], [9.074, 7.548, 9.585], [6.55, 5.773, 10.272], [8.288, 4.209, 11.565], [9.54, 8.988, 10.107], [3.611, 4.991, 11.898], [1.452, 8.335, 6.778], [1.031, 9.946, 8.779], [2.983, 7.694, 10.303], [2.057, 2.214, 10.478], [5.306, 8.948, 6.296], [3.516, 6.484, 11.232], [4.654, 4.894, 13.111], [5.923, 6.235, 5.655], [10.247, 4.506, 8.964], [1.723, 9.815, 7.357], [6.281, 4.722, 6.226], [6.855, 5.044, 7.715], [4.933, 3.802, 6.298], [8.547, 2.899, 7.634], [9.44, 5.187, 6.561], [0.447, 2.175, 8.227], [0.943, 2.064, 6.658], [4.836, 10.209, 7.255], [1.166, 1.616, 11.662], [7.297, 1.73, 14.084], [3.113, 3.27, 14.9], [9.942, 1.562, 16.897], [0.631, 6.481, 24.472], [0.626, 8.922, 24.534], [9.38, 2.535, 24.111], [2.377, 6.53, 22.513], [4.126, 6.48, 24.47], [2.378, 1.282, 22.529], [2.377, 7.776, 24.102], [4.268, 4.513, 18.959], [9.059, 8.205, 18.618], [9.377, 9.255, 22.72], [1.023, 1.917, 15.499], [5.88, 2.534, 24.111], [0.619, 0.037, 20.8], [5.967, 1.469, 20.432], [5.878, 5.694, 18.795], [2.426, 6.915, 20.529], [5.874, 6.534, 22.512], [0.665, 5.003, 14.978], [0.63, 5.117, 22.995], [2.378, 4.0, 22.714], [7.628, 8.923, 24.535], [0.628, 3.679, 24.53], [0.447, 2.586, 20.27], [9.378, 7.778, 24.104], [1.033, 3.928, 17.33], [0.747, 7.851, 19.955], [7.56, 7.967, 20.568], [9.683, 5.383, 18.766], [5.581, 3.152, 19.505], [0.979, 4.245, 19.347], [4.128, 10.369, 23.011], [7.884, 2.575, 20.394], [9.38, 6.53, 22.516], [9.979, 5.178, 16.647], [7.629, 10.37, 23.014], [5.879, 4.005, 22.716], [7.629, 1.237, 24.488], [2.378, 2.532, 24.112], [0.628, 10.369, 23.012], [9.382, 4.0, 22.712], [7.631, 5.117, 22.993], [0.631, 1.235, 24.488], [4.126, 8.921, 24.532], [9.406, 1.307, 20.439], [4.129, 1.235, 24.487], [4.209, 3.886, 17.005], [4.165, 5.35, 20.88], [9.048, 0.546, 18.596], [2.483, 5.632, 18.946], [5.879, 9.259, 22.724], [7.632, 3.68, 24.526], [5.878, 1.286, 22.529], [5.877, 7.777, 24.102], [2.785, 2.883, 19.097], [4.569, 9.721, 17.75], [4.22, 8.63, 16.095], [4.128, 5.116, 22.995], [2.377, 9.255, 22.72], [7.762, 5.445, 20.801], [9.379, 1.281, 22.53], [4.04, 7.945, 20.75], [7.626, 6.482, 24.466], [7.597, 0.068, 20.822], [2.566, 2.566, 16.937], [0.657, 5.455, 20.925], [4.089, 0.668, 20.818], [4.127, 3.678, 24.528], [7.466, 9.408, 19.025], [2.242, 0.967, 20.009], [5.769, 6.973, 20.41], [3.552, 0.824, 16.434], [5.327, 6.219, 15.449], [4.935, 4.319, 14.982], [1.133, 7.284, 14.744], [8.439, 1.382, 15.194], [6.862, 9.566, 16.969], [5.887, 0.479, 18.732], [5.337, 8.305, 13.704], [9.341, 6.875, 20.289], [8.058, 9.777, 15.524], [2.808, 9.851, 18.755], [2.608, 0.349, 14.656], [1.131, 1.165, 18.004], [6.303, 2.878, 14.555], [0.501, 9.059, 18.068], [1.964, 1.551, 13.047], [5.663, 8.407, 18.871], [8.962, 3.35, 17.238], [9.843, 10.045, 16.37], [1.513, 9.276, 14.754], [0.466, 7.111, 16.638], [1.392, 3.518, 13.928], [7.58, 4.184, 19.035]]}, "structure_after_r2SCAN": {"cell_angstrom": [10.5, 10.5, 30.0], "elements": "O Si O Si O O Si Si O Si O Si O O O O Si O O O O Si Si O O O Si O O O O O Si O O O O Si O O O O Si O O Si Si Si O O O Si O O Si O O O O O O Si Si O O O O O Si Si Si Si O Hf O O Hf O O O Hf Hf O O O Hf O Hf O Hf O O Hf O O O O Hf O O O O O Hf Hf O O Hf Hf O O Hf Hf O Hf O O Hf O O O O O O O O Hf O Hf O Hf O O O O O O Hf O O O Hf Hf Hf O O Zr Zr O O O O Zr Zr O Zr O O Gd O O O O O O Zr Gd", "tags": "00111000011111000101011110011001010101110110101111110011011000000000001111222222211212111121222212111111212122222222212111122221112212121111211111111111111111111111111", "positions_angstrom": [[10.264, 2.8, 5.742], [2.263, 7.018, 7.287], [8.627, 5.896, 15.306], [5.563, 9.954, 13.068], [4.091, 8.939, 10.16], [3.798, 2.827, 8.532], [10.419, 5.594, 7.782], [8.931, 3.667, 6.251], [3.517, 6.931, 6.284], [8.588, 6.894, 14.018], [4.417, 1.133, 10.37], [3.632, 2.522, 10.086], [7.513, 6.327, 12.905], [4.181, 0.218, 13.332], [2.628, 7.058, 8.867], [5.298, 7.05, 8.107], [6.586, 6.3, 8.7], [7.993, 1.953, 12.587], [7.691, 7.498, 8.765], [8.98, 6.584, 10.828], [1.378, 5.684, 7.103], [8.914, 2.832, 11.636], [4.63, 7.712, 14.915], [9.053, 2.301, 10.119], [0.516, 0.28, 11.259], [4.754, 1.205, 6.59], [3.985, 2.627, 6.927], [6.027, 9.98, 11.482], [2.213, 4.656, 12.38], [5.816, 10.239, 8.561], [1.142, 0.468, 6.372], [3.199, 7.088, 14.412], [9.658, 3.0, 8.812], [8.056, 8.34, 14.453], [2.437, 2.69, 6.379], [10.1, 7.194, 13.468], [10.167, 6.987, 8.559], [7.734, 5.764, 11.422], [4.155, 3.849, 10.824], [6.689, 0.33, 13.979], [7.506, 3.908, 5.465], [1.632, 8.411, 10.858], [5.125, 10.191, 10.119], [3.308, 9.922, 7.682], [10.485, 2.767, 12.167], [5.055, 7.336, 6.52], [0.587, 9.511, 10.256], [9.08, 7.563, 9.579], [6.547, 5.792, 10.275], [8.286, 4.272, 11.61], [9.56, 8.996, 10.118], [3.694, 5.047, 11.845], [1.452, 8.335, 6.778], [1.031, 9.946, 8.779], [3.017, 7.732, 10.283], [2.065, 2.277, 10.466], [5.306, 8.948, 6.296], [3.588, 6.531, 11.18], [4.759, 5.024, 13.033], [5.923, 6.235, 5.655], [10.247, 4.506, 8.964], [1.723, 9.815, 7.357], [6.281, 4.722, 6.226], [6.855, 5.044, 7.715], [4.933, 3.802, 6.298], [8.547, 2.899, 7.634], [9.44, 5.187, 6.561], [0.447, 2.175, 8.227], [0.943, 2.064, 6.658], [4.836, 10.209, 7.255], [1.177, 1.679, 11.653], [7.336, 1.888, 14.072], [3.185, 3.506, 14.84], [10.053, 1.812, 16.821], [0.785, 6.888, 24.324], [0.78, 9.329, 24.385], [9.534, 2.941, 23.962], [2.53, 6.937, 22.365], [4.28, 6.886, 24.322], [2.532, 1.689, 22.381], [2.53, 8.183, 23.954], [4.396, 4.847, 18.84], [9.23, 8.556, 18.503], [9.531, 9.662, 22.572], [1.151, 2.121, 15.444], [6.033, 2.941, 23.963], [0.764, 0.414, 20.684], [6.124, 1.812, 20.299], [5.976, 6.035, 18.652], [2.594, 7.244, 20.385], [6.028, 6.941, 22.364], [0.734, 5.218, 14.837], [0.784, 5.524, 22.847], [2.531, 4.407, 22.565], [7.782, 9.329, 24.387], [0.782, 4.086, 24.381], [0.539, 2.948, 20.096], [9.531, 8.185, 23.955], [1.172, 4.195, 17.205], [0.918, 8.19, 19.839], [7.718, 8.323, 20.443], [9.855, 5.705, 18.621], [5.683, 3.487, 19.407], [1.122, 4.594, 19.212], [4.282, 10.776, 22.863], [8.013, 2.897, 20.22], [9.534, 6.937, 22.368], [10.106, 5.406, 16.534], [7.783, 10.777, 22.865], [6.033, 4.412, 22.568], [7.783, 1.644, 24.34], [2.532, 2.939, 23.963], [0.782, 10.776, 22.864], [9.535, 4.407, 22.563], [7.785, 5.523, 22.844], [0.785, 1.642, 24.34], [4.28, 9.328, 24.383], [9.55, 1.655, 20.315], [4.283, 1.642, 24.338], [4.325, 4.135, 16.917], [4.298, 5.708, 20.739], [9.181, 0.868, 18.476], [2.626, 5.961, 18.794], [6.033, 9.666, 22.575], [7.785, 4.086, 24.378], [6.032, 1.693, 22.381], [6.031, 8.184, 23.954], [2.901, 3.212, 18.99], [4.746, 10.027, 17.664], [4.354, 8.848, 16.065], [4.281, 5.523, 22.846], [2.531, 9.662, 22.572], [7.897, 5.817, 20.652], [9.533, 1.688, 22.382], [4.194, 8.278, 20.577], [7.78, 6.889, 24.318], [7.753, 0.425, 20.7], [2.686, 2.824, 16.867], [0.824, 5.802, 20.784], [4.242, 1.03, 20.686], [4.281, 4.084, 24.379], [7.637, 9.745, 18.926], [2.388, 1.296, 19.89], [5.929, 7.315, 20.268], [3.684, 1.087, 16.358], [5.481, 6.422, 15.414], [5.03, 4.538, 14.932], [1.236, 7.441, 14.62], [8.525, 1.612, 15.146], [7.028, 9.85, 16.888], [6.047, 0.803, 18.612], [5.407, 8.464, 13.66], [9.498, 7.23, 20.156], [8.219, 9.979, 15.438], [2.993, 10.177, 18.661], [2.715, 0.525, 14.634], [1.276, 1.449, 17.919], [6.351, 3.049, 14.512], [0.732, 9.327, 17.895], [1.987, 1.652, 13.028], [5.846, 8.739, 18.767], [9.11, 3.616, 17.102], [10.0, 10.326, 16.251], [1.648, 9.433, 14.752], [0.563, 7.328, 16.494], [1.451, 3.665, 13.885], [7.703, 4.522, 18.869]]}, "run_times": ["melt and quench of 2 cells with the learned potential PET-MAD, 64 runs (167 atoms): 2,199 to 8,080 s each on 4 vCPUs (AMD EPYC, Intel Xeon).", "r²SCAN relaxation in VASP, 128 runs (167 atoms): 835 to 5,429 s each on 16 vCPUs (AMD EPYC, Intel Xeon).", "HSE06 single point in VASP, 4 runs (167 atoms): 1,705 to 3,071 s each on 16 vCPUs (AMD EPYC, Intel Xeon)."]}